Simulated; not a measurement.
{"formula": "BaSr2AlO", "space_group": "P4/mmm", "property": "plasma frequency and Fermi velocity", "method": {"name": "r²SCAN+rVV10", "program": "The DFT code and BoltzTraP2 26.3.1", "known_error": "In our tests on 28 metals, its plasma frequencies missed the measured ones by 13% in the median and were mostly too high, most of all in the magnets Fe and FeSn, at 1.7 and 2.6 times the measured."}, "notes": ["BoltzTraP2 interpolated the bands from 1232 irreducible k-points. The sums over the Fermi surface are at 300 K, without spin–orbit coupling, averaged over magnetic domains. The plasma frequency is Drude's, unscreened. All electrons are taken to have one mean free path λ, which isn't calculated. Correlations that make electrons heavier are left out.", "These are the figures of the magnetic order that is given, and can change much with that order.", "The remaining notes are on the crystal's structure and ground state.", "r²SCAN+rVV10 can give a metal moments that are too large, or that the real one lacks, and can choose the wrong order."], "caution": "The crystal's structure or ground state is in some doubt; see the notes after the results.", "values": {"plasma_frequency_eV": 1.64, "rms_fermi_velocity_1e5_m_per_s": 2.45, "resistivity_times_mean_free_path_1e-16_ohm_m2": 51.7, "lowest_plasma_frequency_eV": 1.46, "highest_plasma_frequency_eV": 1.94, "resistivity_times_mean_free_path_along_best_axis_1e-16_ohm_m2": 38.4, "resistivity_times_mean_free_path_along_worst_axis_1e-16_ohm_m2": 62.5}, "structure": {"cell": {"a": 5.139, "c": 5.48}, "sites": [["Ba", "1a", 0, 0, 0], ["Sr", "2e", 0, 0.5, 0.5], ["Al", "1c", 0.5, 0.5, 0], ["O", "1b", 0, 0, 0.5]], "relaxed_in": "r²SCAN+rVV10", "starting_structure": "a calculated one from the Alexandria database"}, "ground_state": {"method": "r²SCAN+rVV10", "program": "dft", "energy_above_hull_meV_per_atom": 58, "magnetic_order": "antiferromagnetic"}, "notes_on_the_results": {"notes": ["The plasma frequency is 1.46 eV in the ab plane and 1.94 along c, with a root mean square of 1.64. On their own k-mesh, these sums have 0.50 states per eV and atom at the Fermi level.", "The resistivity times λ is 62.5 × 10⁻¹⁶ Ω m² in the ab plane and 38.4 along c, with a harmonic mean of 51.7.", "The remaining notes are on the crystal's structure and ground state.", "In its magnetic order, a distortion strains the crystal by up to 0.8%, which is averaged out in the structure that is given."]}, "run_times": {"this_property": ["r²SCAN+rVV10 single point with band energies, 10 runs (20 atoms, 192 k-points, spin-polarised): from 54 s (bands at 196 k-points) to 8.5 min (bands at 320 k-points) on 16 vCPUs, summing to 24 min.", "BoltzTraP2, band interpolation and Boltzmann transport, 5 runs (20 atoms, 20 bands): from 4 s (84 irreducible k-points) to 11 s (1,232 irreducible k-points) on 4 vCPUs (Intel Xeon), summing to 30 s.", "Together these used 6.3 vCPU-hours."]}}